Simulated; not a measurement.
{"formula": "InAs", "space_group": "F-43m", "property": "relaxed structure and ground state", "method": {"name": "vdW-DF3-opt2", "program": "VASP 6.6.1", "in_general": "The crystal is relaxed with density functional theory in VASP, a plane-wave PAW code, using vdW-DF3-opt2, a nonlocal van der Waals functional, with spin. DFT starts from a learned potential's guess (PET-MAD or PET-OMat) where that lies near the starting structure, and from the starting structure too where the guess goes far. A few collinear magnetic orders are tried wherever a moment survives, and the relaxation keeps the starting symmetry unless such an order lowers it. All this is at 0 K, for perfectly ordered crystals, without zero-point energy, spin–orbit coupling or a Hubbard U. VASP gives the energies, forces and stresses, and our own optimiser moves the atoms and the cell, with the stress corrected for the finite cutoff."}, "structure": {"cell": {"a": 6.134}, "sites": [["In", "4a", 0, 0, 0], ["As", "4c", 0.25, 0.25, 0.25]], "relaxed_in": "vdW-DF3-opt2", "starting_structure": "a measured one from the Crystallography Open Database", "before_relaxation": {"space_group": "F-43m", "cell": {"a": 6.048}, "sites": [["In", "4a", 0, 0, 0], ["As", "4c", 0.25, 0.25, 0.25]]}}, "values": {"volume_Å3_per_atom": 28.85, "density_g_per_cm3": 5.46, "formation_energy_eV_per_atom": -0.206, "band_gap_eV": 0.0, "magnetic_order": "none"}, "measured": ["Measured at an unlisted temperature: a = 6.048 Å (Iandelli, Gazzetta Chimica Italiana 71, 58, 1941; COD 1537448). Cells that old were often given in kX units, and so may be 0.2% too short. The relaxed volume is 4.3% larger."], "notes_on_the_results": {"notes": ["Relaxed InAs: space group F-43m, 2 atoms in the primitive cell, 28.85 Å³ per atom, 5.46 g/cm³", "Neighbours: In has 4 As at 2.66 Å [InAs₄ tetrahedron]. As has 4 In at 2.66 Å.", "Formation energy: −0.206 eV per atom, from tetragonal In (space group I4/mmm) and grey As (space group R-3m).", "Magnetism: no moments survive from a start with parallel spins.", "Band gap (vdW-DF3-opt2): none, or under 0.05 eV, as the valence and conduction bands touch or nearly do. The density of states at the Fermi level, averaged over about 0.1 eV, is under 0.02 per eV per atom."]}, "run_times": {"this_calculation": ["The learned potential PET-MAD, first guess at the structure, which DFT may not use (2 atoms): 10 s on 4 vCPUs (AMD EPYC).", "VASP, vdW-DF3-opt2 single point (2 atoms, 5×5×5 k-mesh, spin-polarised, light settings): 15 s on 16 vCPUs (AMD EPYC).", "The learned potential PET-OMat, finite-difference Hessian to precondition DFT's relaxation, 2 runs (2 atoms): 9 to 10 s each on 4 vCPUs (AMD EPYC).", "VASP, vdW-DF3-opt2 relaxation, 2 runs (2 atoms, 3 steps): 34 s (9×9×9 k-mesh) and 65 s (12×12×12 k-mesh) on 16 vCPUs (AMD EPYC).", "VASP, vdW-DF3-opt2 single point with band energies (2 atoms, 9×9×9 k-mesh, bands at 302 k-points): 42 s on 16 vCPUs (AMD EPYC).", "Together these used 44 vCPU-minutes."]}}